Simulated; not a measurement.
{"formula": "YRuF6", "space_group": "C2/m", "property": "Bader charges", "method": {"name": "r²SCAN, with Bader's analysis of the density", "program": "our DFT code", "known_error": "In our tests on over 100 crystals, our DFT code's and VASP's mean charges of an element differed by 0.01 e in the median, and by about 0.3 e at most, in perchlorates, where our DFT code's match a calculation with all the electrons."}, "notes": ["A Bader charge is not an oxidation state: in a salt it's usually smaller, and in an alloy it also counts how the atoms share the space.", "Our own script averages the atoms' charges, and gives any maximum of the density on a bond between two like atoms of a non-metal or metalloid to those atoms.", "The remaining notes are on the crystal's structure and ground state.", "r²SCAN can choose the wrong magnetic order, or give one to a crystal that really has none."], "caution": "The crystal's structure or ground state is in some doubt; see the notes after the results.", "values": {"mean_charges_e": {"Y": 2.43, "Ru": 1.88, "F": -0.72}, "mean_basin_volumes_Å3": {"Y": 12.6, "Ru": 12.4, "F": 16.3}}, "structure": {"cell": {"a": 9.781, "b": 5.869, "c": 5.658, "beta": 124.69}, "sites": [["Y", "2a", 0, 0, 0], ["Ru", "2d", 0, 0.5, 0.5], ["F", "4i", 0.2587, 0, 0.1564], ["F", "8j", 0.0505, 0.2619, 0.314]], "relaxed_in": "r²SCAN", "starting_structure": "a calculated one from the Alexandria database"}, "ground_state": {"method": "r²SCAN", "program": "our DFT code", "energy_above_hull_meV_per_atom": 84, "magnetic_order": "antiferromagnetic", "kind_of_order_is_decided_in_this_method": false}, "notes_on_the_results": {"notes": ["The basins leave out 8% of the cell, where the density is under 0.001 electrons per bohr³.", "The remaining notes are on the crystal's structure and ground state.", "The crystal's relaxation began in space group Fm-3m with 8 atoms in the primitive cell, and didn't keep that symmetry.", "The magnetic order is undecided, since the lowest states are too close to rank with confidence.", "The gap depends on the order: in r²SCAN and on the same k-points, another state, with a net moment of 1.0 μB per formula unit, has a gap that is 0.08 eV narrower.", "Without a U, the gap in r²SCAN of a compound with moments on an open d shell can be several times too narrow.", "The ground state leaves out spin–orbit coupling, which is strong on Ru, and can change or remove the moments, and with them the order and any gap."]}, "run_times": {"this_property": ["Our DFT code, r²SCAN single point with Bader charges (32 atoms, 80 k-points, spin-polarised): 1.8 min on 16 vCPUs (AMD EPYC)."]}}